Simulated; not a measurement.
{"formula": "Y5Pd2In", "space_group": "I4/mcm", "property": "electric field gradients and quadrupole couplings", "method": {"name": "r²SCAN", "program": "our DFT code", "known_error": "In our tests on 74 crystals, none a known magnet or with a U, 83 quadrupole couplings lay typically 10% from the measured ones, but small ones can be far off, and in four salts with nearly degenerate d orbitals Fe's Mössbauer splittings were mostly 1.6 to 3 times too large."}, "notes": ["The gradients are for atoms at rest. Vzz is the tensor's principal value of largest size. A coupling is the size of eQVzz/h, for the isotope's tabulated quadrupole moment Q (Stone, IAEA, INDC(NDS)-0833, 2021). A site's number counts its element's sites in the structure's order.", "Spin–orbit coupling is left out, which can move the gradients at and beside In. In our tests it moved some heavy elements' by next to nothing, and Bi's in Bi₂Se₃ by over half.", "The gradient at Pd is what is left of large parts that cancel. In our repeats of gradients over 0.3 × 10²¹ V/m² that passed our other checks, our DFT code's and VASP's sizes differed by over a quarter at 3 of 36 sites of Pd and 12 of 55 of Pt.", "The gradients are those of the magnetic state, whose order, uneven filling of the orbitals or slight distortion can give a site a gradient or an asymmetry that the structure's symmetry forbids. Where it makes a site's atoms differ, the largest is given. An NQR line leaves out the hyperfine field of that order, which would split it."], "caution": "Some of these results are doubtful; see the notes after them.", "structure": {"cell": {"a": 7.845, "c": 13.588}, "sites": [["Y", "4c", 0, 0, 0], ["Y", "16l", 0.1592, 0.6592, 0.1401], ["Pd", "8h", 0.3668, 0.8668, 0], ["In", "4a", 0, 0, 0.25]], "relaxed_in": "r²SCAN", "starting_structure": "a calculated one from the Alexandria database"}, "values": {"sites": {"Y1": {"Vzz_1e21_V_per_m2": 0.26, "asymmetry": 0.0}, "Y2": {"Vzz_1e21_V_per_m2": 0.94, "asymmetry": 0.7}, "Pd": {"Vzz_1e21_V_per_m2": -6.24, "asymmetry": 0.08, "isotope": "105Pd", "quadrupole_coupling_size_MHz": 99.6, "highest_NQR_line_MHz": 29.8}, "In": {"Vzz_1e21_V_per_m2": -3.98, "asymmetry": 0.0, "Vzz_axis": "along c (towards a neighbouring Y)", "isotope": "115In", "quadrupole_coupling_size_MHz": 74.2, "highest_NQR_line_MHz": 12.4}}}, "ground_state": {"method": "r²SCAN", "program": "our DFT code", "energy_above_hull_meV_per_atom": 16, "magnetic_order": "ferromagnetic", "kind_of_order_is_decided_in_this_method": false}, "notes_on_the_results": {"notes": ["By Löwdin's projections, In's p orbital along the axis of Vzz holds 1.00 electrons, and the two across it 0.96 each on average. These counts move charge from anions to cations, so they compare only between sites with like neighbours, and to about 0.03 electron. In our tests an imbalance of under 0.2 electron followed the gradient poorly.", "At Y1, Y2 and Pd, a coarser mesh of k-points may change the gradient by up to a quarter, or by 0.04 × 10²¹ V/m² where it is small.", "The remaining notes are on the crystal's structure and ground state.", "The magnetic order is undecided, since a rougher run with opposed spins, which are slight within the atomic spheres, ended near or below parallel spins and wasn't followed up. DFT often gives a metal weak moments that the real one lacks, so this one's may not be real."]}, "run_times": {"this_property": ["Our DFT code, r²SCAN single point with electric field gradients, 2 runs (16 atoms, spin-polarised): 40 s (245 k-points) and 89 s (432 k-points) on 16 vCPUs (AMD EPYC).", "Our DFT code, r²SCAN single point (16 atoms, 245 k-points, spin-polarised): 55 s on 16 vCPUs (AMD EPYC).", "Together these used 49 vCPU-minutes."]}}